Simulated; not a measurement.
{"reaction": "SnMe3(OSiH3) → SnMe3 + OSiH3", "what": "Loss of OSiH3 from trimethyl(siloxo)tin as a radical, in the gas", "ligands": {"Me": "methyl", "OSiH3": "siloxo"}, "about": "Each species is calculated as one uncharged molecule in vacuum, in its lowest form found, whatever its form in a real solid, liquid or vapour. Molecules are chosen to fill series, and some have never been made.", "series": ["Loss of OSiH3 from MMe3(OSiH3) as a radical, in the gas", "Loss of X from SnMe3X as a radical, in the gas"], "method": {"program": "The DFT code, in Gaussian basis sets, with all electrons and scalar relativity (X2C).", "structures": "Shapes, conformers and spins were searched with the learned potential OrbMol-v2. The lowest few of each spin were then relaxed in PBE0-D3(BJ), which also gave the harmonic vibrations. That used x2c-TZVPPall on C and H, and the energies' basis on other atoms.", "energies": "Single points on those structures, each with a search for lower electronic states, in x2c-TZVPPall (quadruple zeta from K on) with added diffuse functions, and with no counterpoise correction. Open shells are unrestricted, and so is a singlet where that lowers it. Each species has the spin that is lowest in ωB97M-V, which is the main method. ωB97M(2) is a double hybrid.", "CCSD(T)": "On restricted Hartree–Fock orbitals, in x2c-TZVPPall, plus MP2's change on going to x2c-QZVPPall with added diffuse functions. Hf to Hg instead have cc-pwCVTZ-PP and cc-pwCVQZ-PP, with core potentials. The valence is correlated, with any shells just under it, and the rest is frozen. It isn't extrapolated to a complete basis.", "thermal_terms": "An ideal gas at 1 bar, of rigid rotors with PBE0-D3(BJ)'s unscaled harmonic vibrations. The entropy of modes under about 100 cm⁻¹ is damped by Grimme's formula. Only one conformer counts, so entropies and free energies of floppy molecules are rough. All the methods share these terms, and the spin–orbit shift.", "charges_and_bond_orders": "Intrinsic charges and spin populations come from the DFT code's own form of intrinsic atomic orbitals, and bond orders are Wiberg–Mayer indices in similar orbitals.", "spin_orbit_coupling": "Its shift is that of self-consistent two-component PBE0, in a triple-zeta basis with spin–orbit core potentials on heavy atoms. A light degenerate radical has its first-order lowering instead, and a free F, Cl or Br atom has its hydride's shift plus that lowering (an atom's from the DFT code's built-in PBE atom)."}, "check_against_measurements": "This reaction counts as unchecked, as the check had too few cases like it. On 36 measured main-group bond enthalpies (nearly all to H, halogens or alkyls, and none of them to Ga or In), ωB97M-V is off by a mean of 10 kJ/mol (3.1%), and passes the marks that were set beforehand.", "check_of_the_search": "Of 139 random reactions that were searched again, with 2.5 times the effort and other random starts, 0 of 263 species and 2 of 32 saddles came out over 4 kJ/mol lower. The largest fall in a barrier was 41 kJ/mol (13%). The reaction enthalpies moved by a mean of 0.1 kJ/mol (0.04%). That leaves out 1 whose repeat hadn't ended.", "products_less_reactants": {"enthalpy_at_298_K_kJ_per_mol": {"ωB97M-V": 424.0, "PBE0-D3(BJ)": 409.0, "r²SCAN-D4": 404.0, "ωB97M(2)": 433.9, "CCSD(T)": 435.3}, "agreement": "The 5 values agree on its sign. They span 31 kJ/mol, or 7% of ωB97M-V's.", "its_parts_kJ_per_mol": {"ωB97M-V electronic energy": 436.1, "spin–orbit shift": -1.1, "PBE0-D3(BJ) zero-point energy": -11.6, "heating to 298 K": 0.6}, "PBE0-D3(BJ)_entropy_at_298_K_J_per_mol_K": 150, "ωB97M-V_Gibbs_energy_at_1_bar_kJ_per_mol": {"298 K": 379, "500 K": 346, "700 K": 312}, "D3(BJ)_dispersion's_part_of_PBE0's_value_kJ_per_mol": 9.7}, "the_broken_bond_in_PBE0-D3(BJ)": {"ligand": "OSiH3", "distances_Å": {"Sn–O": 1.987}, "bond_order": 0.66, "relaxed_force_constant_N_per_m": 279, "ligand's_intrinsic_charge_e": -0.55, "ligand's_Bader_charge_e": -0.72, "electronic_energy_to_part_the_unrelaxed_fragments_kJ_per_mol": 437, "their_relaxation_afterwards_kJ_per_mol": {"the rest": -11, "the ligand": -6}}, "ceilings_on_the_rate": {"method": "A rough ceiling, as no path was searched: the equilibrium constant, times the rate at which the two products would rejoin if every collision of hard spheres 5 Å across did so, and at most kT/h. A barrier to rejoining, a change of spin or the need to line up makes the real rate lower, perhaps by powers of ten. It's the forward rate alone, in the high-pressure limit, so a small molecule at a reactor's pressure can be far slower, and a surface far faster. The rates aren't checked against measurements, and an error of 10 kJ/mol changes one 8-fold at 300 °C. The methods share their entropies, whose error can be tenfold too, and isn't in the spread.", "200 °C": {"log10_of_the_rate_per_s": {"ωB97M-V": -28.9, "PBE0-D3(BJ)": -27.2, "r²SCAN-D4": -26.6, "ωB97M(2)": -29.9, "CCSD(T)": -30.1}, "spread_across_methods_in_powers_of_ten": 3.5, "in_ωB97M-V": {"set_by": "the products' parting", "ΔH_kJ_per_mol": 423, "log10_of_the_prefactor_of_exp(−ΔH/RT)_per_s": 17.8}}, "300 °C": {"log10_of_the_rate_per_s": {"ωB97M-V": -20.6, "PBE0-D3(BJ)": -19.3, "r²SCAN-D4": -18.8, "ωB97M(2)": -21.5, "CCSD(T)": -21.7}, "spread_across_methods_in_powers_of_ten": 2.9, "in_ωB97M-V": {"set_by": "the products' parting", "ΔH_kJ_per_mol": 422, "log10_of_the_prefactor_of_exp(−ΔH/RT)_per_s": 17.8}}, "400 °C": {"log10_of_the_rate_per_s": {"ωB97M-V": -14.8, "PBE0-D3(BJ)": -13.7, "r²SCAN-D4": -13.3, "ωB97M(2)": -15.6, "CCSD(T)": -15.7}, "spread_across_methods_in_powers_of_ten": 2.4, "in_ωB97M-V": {"set_by": "the products' parting", "ΔH_kJ_per_mol": 421, "log10_of_the_prefactor_of_exp(−ΔH/RT)_per_s": 17.8}}}, "species": [{"species": "SnMe3(OSiH3)", "name": "trimethyl(siloxo)tin", "formula": "C3H12OSiSn", "spin": "singlet", "starts_relaxed": {"by the learned potential": 24, "by DFT, until clearly higher": 3}, "in_PBE0-D3(BJ)": {"bonds_to_the_centre": [{"ligand": "Me", "count": 3, "distances_Å": {"Sn–C": 2.138}, "bond_order": 0.86, "relaxed_force_constant_N_per_m": 217, "ligand's_intrinsic_charge_e": -0.28}, {"ligand": "OSiH3", "count": 1, "distances_Å": {"Sn–O": 1.987}, "bond_order": 0.66, "relaxed_force_constant_N_per_m": 279, "ligand's_intrinsic_charge_e": -0.55}], "angles_degrees": {"C–Sn–C": [114, 115], "C–Sn–O": [103, 105]}, "centre's_charge_e": {"intrinsic": 1.39, "Bader": 1.82}, "dipole_moment_D": 2.94, "highest_filled_level_eV": -7.7, "orbital_gap_eV": 7.16, "zero_point_energy_kJ_per_mol": 359.2, "entropy_at_298_K_J_per_mol_K": 475, "strongest_harmonic_infrared_bands_[cm⁻¹,km/mol]": [[784, 222], [989, 211], [1004, 416], [2159, 158], [2208, 152]], "atoms_Å": "Sn 0.000 0.000 0.000; C -2.009 -0.301 -0.666; H -2.361 0.587 -1.190; H -2.668 -0.495 0.180; H -2.046 -1.151 -1.347; C 0.919 -1.729 0.839; H 1.967 -1.516 1.050; H 0.423 -2.022 1.764; H 0.861 -2.552 0.128; C 0.264 1.786 1.141; H -0.312 1.744 2.065; H -0.069 2.643 0.555; H 1.318 1.912 1.384; Si 0.815 1.136 -3.018; O 1.060 0.297 -1.654; H -0.230 0.508 -3.878; H 2.079 1.209 -3.798; H 0.360 2.532 -2.735"}}, {"species": "SnMe3", "name": "trimethyltin", "formula": "C3H9Sn", "spin": "doublet", "⟨S²⟩_in_ωB97M-V": 0.752, "starts_relaxed": {"by the learned potential": 16, "by DFT, until clearly higher": 1}, "in_PBE0-D3(BJ)": {"bonds_to_the_centre": [{"ligand": "Me", "count": 3, "distances_Å": {"Sn–C": 2.164}, "bond_order": 0.91, "relaxed_force_constant_N_per_m": 194, "ligand's_intrinsic_charge_e": -0.28}], "angles_degrees": {"C–Sn–C": [108]}, "centre's_charge_e": {"intrinsic": 0.84, "Bader": 1.14}, "centre's_intrinsic_spin_population": 0.81, "dipole_moment_D": 0.38, "highest_filled_level_eV": -5.3, "orbital_gap_eV": 2.93, "zero_point_energy_kJ_per_mol": 280.2, "entropy_at_298_K_J_per_mol_K": 373, "strongest_harmonic_infrared_bands_[cm⁻¹,km/mol]": [[513, 70], [776, 134], [3052, 39], [3145, 23], [3166, 16]], "atoms_Å": "Sn 0.000 0.000 0.000; C 1.465 -0.328 1.559; H 2.473 -0.183 1.174; H 1.284 0.391 2.361; H 1.377 -1.337 1.961; C -1.965 -0.223 0.880; H -2.063 0.494 1.698; H -2.096 -1.230 1.273; H -2.740 -0.026 0.140; C 0.196 2.050 -0.667; H -0.552 2.279 -1.426; H 0.046 2.709 0.191; H 1.188 2.225 -1.080"}}, {"species": "OSiH3", "name": "siloxyl radical", "formula": "H3OSi", "smiles": "[O][SiH3]", "spin": "doublet", "⟨S²⟩_in_ωB97M-V": 0.754}], "run_times": ["search over shapes, conformers and spins, with the learned potential OrbMol-v2, 3 runs (5 to 18 atoms): 13 to 77 s each on 4 vCPUs (AMD EPYC).", "PBE0-D3(BJ) relaxations and vibrations, in the DFT code (18 atoms): 234 s on 8 vCPUs (AMD EPYC).", "single points in four functionals, with PBE0's charges and bond orders, in the DFT code (18 atoms): 78 s on 8 vCPUs (AMD EPYC).", "PBE0-D3(BJ) relaxations and vibrations, in the DFT code, 2 runs (5 to 13 atoms): 57 to 248 s each on 4 vCPUs (AMD EPYC).", "single points in four functionals, with PBE0's charges and bond orders, in the DFT code, 2 runs (5 to 13 atoms): 24 to 102 s each on 4 vCPUs (AMD EPYC).", "PBE0 single points without and with spin–orbit coupling, in the DFT code (18 atoms): 7 s on 8 vCPUs (AMD EPYC).", "CCSD(T) in a triple-zeta basis, and MP2 in a quadruple-zeta one, in the DFT code, 2 runs (13 to 18 atoms): 183 to 222 s each on 16 vCPUs (AMD EPYC, Intel Xeon).", "PBE0 single points without and with spin–orbit coupling, in the DFT code, 2 runs (5 to 13 atoms): 15 to 35 s each on 4 vCPUs (AMD EPYC).", "CCSD(T) in a triple-zeta basis, and MP2 in a quadruple-zeta one, in the DFT code (5 atoms): 19 s on 4 vCPUs (AMD EPYC).", "PBE0-D3(BJ) single points of the two unrelaxed fragments, in the DFT code (13 atoms): 12 s on 4 vCPUs (AMD EPYC)."]}